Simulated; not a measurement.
{"formula": "MgIn2IrO6", "space_group": "R3", "property": "relaxed structure and formation energy", "method": {"name": "r²SCAN", "program": "Our DFT code, and our DFT code for spin–orbit coupling, in r²SCAN's locally collinear form", "known_error": "On oxides and halides in our tests, it missed measured formation enthalpies by 0.07 eV per atom and volumes by 1% on average. Its competing phases and elements may have used any of our builds. Put on one zero, their energies agreed within 0.13 meV per atom in nine of ten, but about one magnetic run in fifty ended in another state."}, "notes": ["A learned potential took the relaxation's first steps, and DFT finished it. No distortion of lower symmetry was looked for, except any that an order of spins or orbitals brings, so the crystal may be unstable against one.", "The values with spin–orbit coupling rest on a further run, with no atom moved and the spins started along c. All the others leave it out. In our tests on six compounds, our DFT code and VASP differed by 0.01 eV per atom on average in the coupling's effect on the formation energy.", "The hull is built from a list of measured and predicted phases of these elements, in the same method. Most of those were relaxed by a learned potential and then loosely by DFT, which in a few left the potential's cell as it was.", "In our tests the cohesive energies of 22 transition metals missed by 0.4 eV per atom on average, and a compound carries its elements' errors in proportion.", "A label such as In1 counts that element's sites, in the structure's order.", "Our list of phases has no other structure of this formula, so none was compared.", "Its gap is called direct or indirect in the zone of the magnetic cell, which is twice as large as the crystal's primitive cell and folds its bands.", "Its two gaps alone don't show whether spin–orbit coupling has inverted the bands.", "The magnetic orders were compared without spin–orbit coupling, which is strong on Ir, and can change which is lowest.", "r²SCAN can choose the wrong magnetic order, or give one to a crystal that really has none."], "caution": "Some of these results are doubtful; see the notes after them.", "values": {"formation_energy_eV_per_atom": -1.707, "energy_above_hull_meV_per_atom": 98, "cohesive_energy_eV_per_atom": 4.77, "band_gap_eV": 0.24, "gap_is_direct": false, "least_direct_gap_eV": 0.3, "density_g_per_cm3": 7.76, "volume_Å3_per_atom": 11.6, "magnetic_order": "antiferromagnetic", "kind_of_order_is_decided_in_this_method": true, "net_moment_μB_per_formula_unit": 0.0, "formation_energy_with_spin_orbit_eV_per_atom": -1.726, "band_gap_with_spin_orbit_eV": 0.51, "dimensions_of_bonding": 3, "is_polar": true, "nearest_neighbours_Å": {"Ir–O": 2.02, "Mg–O": 2.04, "In–O": 2.12}, "neighbours": {"Mg": "6 O (3 at 2.04 and 3 at 2.18 Å) [MgO₆ octahedron, angles 81 to 101°]", "In1": "6 O (3 at 2.12 and 3 at 2.27 Å) [InO₆ octahedron, angles 77 to 109°]", "In2": "6 O (3 at 2.12 and 3 at 2.30 Å) [InO₆ octahedron, angles 72 to 110°]", "Ir": "6 O at 2.02 Å [IrO₆ octahedron, angles 84 to 96°]", "O1": "1 Ir at 2.02 Å, 2 In at 2.12 and 2.27 Å and 1 Mg at 2.18 Å", "O2": "1 Ir at 2.02 Å, 1 Mg at 2.04 Å and 2 In at 2.12 and 2.30 Å"}, "shortest_distances_of_other_pairs_Å": {"In–Ir": 2.96, "Mg–In": 3.01, "Mg–Ir": 3.8, "In–In": 3.83}, "lowest_mixture_of_other_formulas": [{"formula": "In2O3", "space_group": "Ia-3", "share_of_atoms": 0.5, "formation_energy_eV_per_atom": -1.851, "structure_is_from": "the Materials Project"}, {"formula": "IrO2", "space_group": "P4_2/mnm", "share_of_atoms": 0.3, "formation_energy_eV_per_atom": -0.949, "structure_is_from": "the Materials Project"}, {"formula": "MgO", "space_group": "Fm-3m", "share_of_atoms": 0.2, "formation_energy_eV_per_atom": -2.973, "structure_is_from": "the Materials Project"}], "energy_above_that_mixture_meV_per_atom": 98}, "structure": {"cell": {"a": 5.352, "c": 14.024}, "sites": [["Mg", "3a", 0, 0, 0], ["In", "3a", 0, 0, 0.2147], ["In", "3a", 0, 0, 0.7204], ["Ir", "3a", 0, 0, 0.5092], ["O", "9b", 0.0124, 0.3804, 0.7693], ["O", "9b", 0.0233, 0.7189, 0.6002]], "relaxed_in": "r²SCAN", "before_relaxation": {"source": "a calculated one from the Alexandria database", "space_group": "R3", "cell": {"a": 5.418, "c": 14.192}, "sites": [["Mg", "3a", 0, 0, 0], ["In", "3a", 0, 0, 0.2148], ["In", "3a", 0, 0, 0.7212], ["Ir", "3a", 0, 0, 0.5099], ["O", "9b", 0.0105, 0.3815, 0.7694], ["O", "9b", 0.0243, 0.7199, 0.6001]]}}, "notes_on_the_results": {"notes": ["Through its 6 O, Mg shares a face with 1 In, edges with 3 In, and corners with 3 In and 6 Ir. Through its 6 O, In1 shares a face with 1 Mg, edges with 3 Ir, and corners with 3 Mg and 6 In (In–O–In 122 to 125°). Through its 6 O, In2 shares a face with 1 Ir, edges with 3 Mg, and corners with 6 In (In–O–In 122 to 125°) and 3 Ir. Through its 6 O, Ir shares a face with 1 In, edges with 3 In, and corners with 6 Mg and 3 In.", "The formation energy is relative to hcp Mg, tetragonal In, fcc Ir and O₂ molecules.", "The starting structure's symmetry leaves electrons in a partly filled degenerate level, so strains that split it were tried too, and led to this state.", "A distortion to a lower symmetry strains the crystal by up to 1.0% and shifts atoms by up to 0.03 Å, which is averaged out in the structure that is given. Before that averaging, Ir has 6 O at 1.99 to 2.07 Å.", "Without a U, the gap in r²SCAN of a compound with moments on an open d shell can be several times too narrow.", "Spin–orbit coupling takes its largest spin moment from 0.48 to 0.11 μB.", "The two runs' gaps are 0.51 eV with the coupling and 0.26 eV without it. The gap with the coupling is given as it stands, so its difference from the ground state's own gap includes the change of PAW data. With the coupling, single spins ended up to 49° from their starting order and axis, so its changes include that.", "With spin–orbit coupling, Ir's spin density can point many ways within each atom, and r²SCAN has no unique form for that. The run with it takes the locally collinear form, which follows the spin's direction at each point. The gap and Ir's spin can depend strongly on that choice, and on the code. The projected form, which is our DFT code's default and takes only the spin along one axis, tends to give narrower gaps, and the multicollinear form wider ones. None is known to be the most accurate. We haven't tested this form's energies or densities of states against another code."]}, "run_times": {"relaxation_and_ground_state": ["The learned potential PET-MAD, first guess at the structure, which DFT may not use (10 atoms): 16 s on 4 vCPUs (AMD EPYC).", "Our DFT code, r²SCAN single point, 4 runs (10 atoms): from 9 s (6×6×6 k-mesh, light settings) to 16 s (196 k-points, spin-polarised, light settings) on 4 vCPUs (AMD EPYC), summing to 54 s.", "Our DFT code, r²SCAN single point, 15 runs (spin-polarised): from 8 s (10 atoms, 252 k-points, light settings) to 61 s (20 atoms, 400 k-points) on 16 vCPUs (AMD EPYC), summing to 4.7 min.", "Our DFT code, r²SCAN relaxation, 4 runs (spin-polarised): from 16 s (10 atoms, 7×7×7 k-mesh, 5 steps) to 71 s (20 atoms, 96 k-points, 12 steps) on 16 vCPUs (AMD EPYC), summing to 3.5 min.", "Our DFT code, r²SCAN single point with band energies, 3 runs (20 atoms, 168 k-points, spin-polarised): from 25 s (bands at 15 k-points) to 85 s (bands at 286 k-points) on 16 vCPUs (AMD EPYC), summing to 2.3 min.", "Our DFT code, r²SCAN single point with band energies (20 atoms, 60 k-points, bands at 15 k-points, spin-polarised): 2.4 min on 4 vCPUs (Intel Xeon).", "Our DFT code, r²SCAN+SOC single point with band energies (20 atoms, 60 k-points, bands at 15 k-points, with a search for the band edges over many further k-points): 7.6 min on 4 vCPUs (Intel Xeon).", "Together these used 3.6 vCPU-hours."]}}